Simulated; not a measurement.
{"formula": "V2O5", "space_group": "Cmcm", "property": "phonon spectrum", "method": {"name": "harmonic phonons by finite displacements in r²SCAN+rVV10", "program": "Our DFT code for the forces and phonopy 4.13 for the interpolation, with our own scripts for the force constants and sums", "known_error": "In our tests of r²SCAN, 11 of 136 crystals with a measured structure had an imaginary mode, and in 7 crystals whose lowest mode was at 20i to 73i cm⁻¹, VASP's lay within 9 cm⁻¹ of it."}, "notes": ["The force constants are from frozen waves at 12 distinct wavevectors, on a superlattice that is at least 14 Å across.", "The LO–TO splitting is from Born charges and ε∞ found by perturbation theory in our DFT code with r²SCAN.", "The optical frequencies at Γ are without the shift of the longitudinal modes.", "The zone's boundary is listed only where a wave doubles the cell.", "The dispersion's lines are in the reciprocal axes of the conventional cell, and run from Γ up to the wave that doubles the primitive cell. A point with * is interpolated, which is least sure for the lowest branches, and can make a real mode imaginary. At ζ = 0 the longitudinal modes have their shift for that direction.", "A negative frequency is an imaginary one.", "Wavevectors q are in the reciprocal axes of the conventional cell. After ≡ comes the shortest equivalent one.", "The remaining notes are on the crystal's structure and ground state.", "In our tests on thirteen oxides of pentavalent V, the gap in r²SCAN was from 13% narrower than the measured one to 30% wider, and more often wider."], "caution": "Some of these results are doubtful; see the notes after them.", "structure": {"cell": {"a": 3.529, "b": 9.737, "c": 11.371}, "sites": [["V", "8f", 0, 0.2031, 0.1047], ["O", "4c", 0, 0.2706, 0.25], ["O", "8f", 0, 0.0433, 0.1197], ["O", "8f", 0, 0.2506, 0.5682]], "relaxed_in": "r²SCAN+rVV10", "starting_structure": "a calculated one from the Alexandria database"}, "values": {"has_imaginary_modes": true, "most_imaginary_frequency_cm-1": -37, "most_imaginary_at": "q = (1, 0, 0) ≡ (0, 1, 0)", "highest_frequency_cm-1": 1123, "optical_frequencies_at_gamma_cm-1": [41, 67, 83, 114, 131, 139, 142, 194, 198, 221, 242, 245, 263, 277, 278, 281, 285, 299, 300, 364, 370, 370, 422, 443, 516, 517, 521, 522, 526, 562, 648, 731, 731, 775, 924, 1068, 1079, 1088, 1097], "highest_longitudinal_frequency_at_gamma_cm-1": 1123, "frequencies_at_zone_boundary_cm-1": {"q = (1, 0, 0) ≡ (0, 1, 0)": [-37, 51, 53, 72, 82, 87, 135, 139, 142, 158, 171, 171, 217, 242, 261, 263, 278, 278, 282, 284, 292, 293, 349, 373, 381, 420, 439, 517, 518, 518, 522, 535, 561, 615, 731, 732, 777, 832, 1094, 1096, 1113, 1118], "q = (1, 0, 1/2) ≡ (0, 1, 1/2)": [27, 27, 67, 67, 110, 110, 127, 127, 141, 141, 168, 168, 227, 227, 264, 264, 273, 273, 283, 283, 298, 298, 368, 368, 396, 396, 514, 514, 520, 520, 539, 539, 573, 573, 732, 732, 808, 808, 1096, 1096, 1114, 1114], "q = (0, 0, 1/2)": [29, 29, 48, 48, 95, 95, 102, 102, 140, 140, 189, 189, 229, 229, 263, 263, 272, 272, 279, 279, 304, 304, 374, 374, 403, 403, 514, 514, 520, 520, 543, 543, 631, 631, 731, 731, 927, 927, 1073, 1073, 1093, 1093], "q = (1/2, 1/2, 0)": [58, 71, 72, 77, 109, 125, 142, 164, 183, 184, 206, 216, 216, 233, 292, 298, 335, 335, 343, 347, 369, 376, 414, 414, 428, 428, 465, 465, 471, 473, 552, 555, 580, 581, 804, 814, 848, 861, 1069, 1078, 1078, 1087], "q = (1/2, 1/2, 1/2)": [70, 70, 73, 73, 112, 112, 150, 150, 189, 189, 209, 209, 226, 226, 301, 301, 329, 329, 345, 345, 369, 369, 416, 416, 432, 432, 458, 458, 477, 477, 552, 552, 583, 583, 808, 808, 856, 856, 1072, 1072, 1084, 1084]}, "dispersion_cm-1": {"(ζ, 0, 0)": {"ζ = 0": [0, 0, 0, 41, 67, 83, 114, 131, 139, 142, 194, 198, 233, 242, 245, 263, 278, 281, 285, 299, 300, 301, 364, 370, 370, 422, 443, 516, 517, 521, 526, 562, 648, 731, 731, 775, 850, 924, 1068, 1079, 1088, 1097], "ζ = 1/2": [38, 58, 85, 86, 107, 125, 142, 164, 184, 184, 211, 211, 219, 230, 292, 300, 332, 337, 345, 345, 370, 375, 413, 414, 427, 428, 464, 467, 469, 476, 553, 554, 580, 581, 804, 815, 848, 861, 1069, 1078, 1078, 1087], "ζ = 1": [-37, 51, 53, 72, 82, 87, 135, 139, 142, 158, 171, 171, 217, 242, 261, 263, 278, 278, 282, 284, 292, 293, 349, 373, 381, 420, 439, 517, 518, 518, 522, 535, 561, 615, 731, 732, 777, 832, 1094, 1096, 1113, 1118]}, "(0, ζ, 0)": {"ζ = 0": [0, 0, 0, 41, 67, 83, 114, 132, 139, 142, 194, 198, 221, 242, 245, 263, 277, 278, 281, 285, 299, 300, 364, 370, 372, 422, 443, 516, 517, 521, 522, 540, 562, 649, 731, 731, 775, 924, 1068, 1088, 1097, 1123], "ζ = 1/2": [-26, 36, 47, 59, 64, 88, 124, 139, 141, 142, 184, 186, 219, 242, 255, 263, 278, 280, 282, 282, 296, 296, 355, 373, 376, 421, 441, 516, 518, 519, 522, 538, 562, 631, 731, 731, 775, 873, 1085, 1092, 1105, 1122], "ζ = 1": [-37, 51, 53, 72, 82, 87, 135, 139, 142, 158, 171, 171, 217, 242, 261, 263, 278, 278, 282, 284, 292, 293, 349, 373, 381, 420, 439, 517, 518, 518, 522, 535, 561, 615, 731, 732, 777, 832, 1094, 1096, 1113, 1118]}, "(0, 0, ζ)": {"ζ = 0": [0, 0, 0, 41, 67, 83, 114, 131, 139, 142, 194, 198, 221, 242, 250, 263, 277, 278, 281, 285, 299, 300, 364, 370, 390, 422, 516, 517, 521, 522, 526, 562, 606, 648, 731, 731, 924, 930, 1070, 1079, 1088, 1097], "ζ = 1/4*": [16, 26, 38, 55, 62, 87, 108, 127, 139, 142, 192, 193, 223, 237, 254, 267, 275, 276, 278, 280, 300, 305, 363, 384, 386, 418, 515, 517, 518, 521, 533, 555, 615, 644, 731, 731, 925, 929, 1071, 1077, 1090, 1096], "ζ = 1/2": [29, 29, 48, 48, 95, 95, 102, 102, 140, 140, 189, 189, 229, 229, 263, 263, 272, 272, 279, 279, 304, 304, 374, 374, 403, 403, 514, 514, 520, 520, 543, 543, 631, 631, 731, 731, 927, 927, 1073, 1073, 1093, 1093]}}, "density_of_states": {"bin_width_cm-1": 100, "percent_of_modes": [11, 15, 16, 14, 12, 10, 2, 3, 7, 0, 8, 1], "percent_imaginary": 0.3}, "mean_frequency_cm-1": null, "zero_point_energy_meV_per_atom": null, "vibrational_entropy_J_per_K_mol_atoms": null, "isochoric_heat_capacity_J_per_K_mol_atoms": null}, "measured": ["Measured on V2O5 (Pmmn): highest zone-centre phonon 992 cm⁻¹ (Raman spectroscopy)."], "ground_state": {"method": "r²SCAN+rVV10", "program": "our DFT code", "energy_above_hull_meV_per_atom": 58, "magnetic_order": "none"}, "notes_on_the_results": {"notes": ["There are imaginary modes at 2 of the 12 wavevectors that were calculated. The lowest calculated mode is 37i cm⁻¹ at the zone-boundary point q = (1, 0, 0) ≡ (0, 1, 0). It has 55% of its kinetic energy on V and 45% on O, and moves the atoms mostly along a. So the crystal would distort at 0 K, unless zero-point motion prevents it. Heat can make such a structure stable, which harmonic phonons can't show.", "The sums over the modes don't count as values, since they need every mode to be real. With every imaginary mode, which is 0.3% of all, taken as a real one of the same size, the sums over the zone give a mean frequency of 425 cm⁻¹, a zero-point energy of 79.0 meV per atom, and at 298 K an entropy of 19.3 and a heat capacity of 17.6 J/(K·mol of atoms). The lowest gap in the spectrum runs from 930 to 1066 cm⁻¹.", "The remaining notes are on the crystal's structure and ground state.", "The crystal lies 58 meV per atom above another structure of this formula, one from our own calculations in space group P4/n.", "Another structure of this formula, a measured one (COD 2020756) in space group Pmmn, lies 44 meV per atom below the crystal."]}, "run_times": {"this_property": ["Our DFT code, r²SCAN+rVV10 single point (14 atoms, 192 k-points): 18 s on 4 vCPUs (AMD EPYC).", "Our DFT code, r²SCAN+rVV10 single point, 57 runs: from 10 s (14 atoms, 192 k-points) to 44 s (28 atoms, 96 k-points) on 16 vCPUs (AMD EPYC), summing to 28 min.", "Our DFT code, r²SCAN+rVV10 single point, 68 runs (56 atoms, 48 k-points): 33 s to 2.2 min each on 16 vCPUs, summing to 84 min.", "Our DFT code, r²SCAN DFPT permittivity and Born charges with their ground state (14 atoms, 80 k-points, further k-points of its own for the field's response): 14 s on 16 vCPUs (AMD EPYC).", "phonopy, phonon spectrum and thermal properties from given force constants (14 atoms): 4 s on 4 vCPUs (AMD EPYC).", "phonopy, phonon density of states from given force constants (14 atoms): 2 s on 4 vCPUs (AMD EPYC).", "phonopy, phonon dispersion from given force constants (14 atoms): 2 s on 4 vCPUs (AMD EPYC).", "Together these used 30 vCPU-hours."]}}